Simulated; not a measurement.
{"formula": "CsTmCoS3", "space_group": "Cmcm", "property": "lattice thermal conductivity", "of": {"temperature_K": 300}, "method": {"name": "the phonons' Boltzmann equation with three-phonon, four-phonon and isotope scattering but none by spins, and wave-like tunnelling between branches, on forces from r²SCAN+rVV10", "program": "Our DFT code, phono3py 4.13 and FourPhonon 1.3, with our own scripts for the force constants", "known_error": "In our test of r²SCAN near 300 K on 44 crystals that are bonded in three dimensions, it lay typically 13% above single crystals' measured values and 50% above polycrystals', and one in ten was off by a factor of 2. None of those was a metal or a magnet, or held hydrogen."}, "notes": ["The crystal is taken as perfectly ordered, and any mixing of its elements on one kind of site, as in a solid solution, would usually lower the conductivity, and greatly if their masses differ widely.", "The conductivity is a mean over directions, for the perfect lattice as it is at 0 K, whether or not that survives to this temperature.", "The force constants were fitted to the forces in 58 randomly displaced supercells, with Born charges found by perturbation theory in our DFT code with PBEsol+U, on the crystal as relaxed in that, with a U of 3.32 eV on Co.", "The strongest bonds set the cubic forces' share, which says little of a loosely held atom.", "The carriers' medians are weighted by the heat that each mode carries, and that of the free path needn't be the product of the other two. These medians follow whichever modes still carry the heat, so more scattering can raise them.", "The carriers' speed along a direction is only its part that way, and the figures that name no direction are of the mean.", "Branches are counted from the lowest at each wavevector.", "The phonons' mesh has 1,050 wavevectors, and a listed mode's share of the heat is that of all its equivalent wavevectors together. The modes nearest Γ also stand for the longer waves that the mesh misses, so their shares, and those of the lowest frequencies, depend on the mesh.", "Tunnelling between branches is in the conductivity, and is left out of the shares of the heat and of the medians.", "The 4f levels of Tm, which scatter phonons and hold heat in a real crystal, are left out.", "An element's sites are numbered in the order in which the structure lists them.", "The heat capacity and the diffusivity too are the vibrations' alone.", "Wavevectors q are in the reciprocal axes of the conventional cell. After ≡ comes the shortest equivalent one.", "Our tests of these vibrations against measurement had no crystal with a partly filled 4f shell in the core.", "The remaining notes are on the crystal's structure and ground state.", "Tm is calculated as trivalent, with its 4f electrons held in the core, so their moment and levels are left out. Its PAW file is pslibrary's, regenerated with an added f projector that was set by agreement with VASP.", "Tm's empty 4f level may really lie below the conduction band, and narrow the gap.", "Without a U, the gap in r²SCAN+rVV10 of a compound with moments on an open d shell can be several times too narrow.", "r²SCAN+rVV10 can choose the wrong magnetic order, or give one to a crystal that really has none."], "structure": {"cell": {"a": 3.904, "b": 15.266, "c": 10.306}, "sites": [["Cs", "4c", 0, 0.2615, 0.25], ["Tm", "4a", 0, 0, 0], ["Co", "4c", 0, 0.5359, 0.25], ["S", "4c", 0, 0.951, 0.25], ["S", "8f", 0, 0.3862, 0.562]], "relaxed_in": "r²SCAN+rVV10", "starting_structure": "a calculated one from the Materials Project"}, "values": {"conductivity_W_per_m_K": 2.7, "conductivity_by_axis_W_per_m_K": {"a": 4.6, "b": 0.99, "c": 2.5}, "isotopically_pure_conductivity_W_per_m_K": 2.7, "conductivity_in_100_nm_grains_W_per_m_K": 2.0, "conductivity_by_axis_within_one_100_nm_grain_W_per_m_K": {"a": 3.5, "b": 0.64, "c": 1.9}, "frequency_below_which_heat_is_carried_in_100_nm_grains_cm-1": {"50%": 62, "90%": 130}, "percent_of_heat_by_the_lowest_three_branches_in_100_nm_grains": 37, "lattice_thermal_diffusivity_mm2_per_s": 1.8, "isochoric_heat_capacity_MJ_per_m3_K": 1.5, "heat_carriers": {"median_free_path_nm": 19, "median_speed_km_per_s": 1.7, "median_lifetime_ps": 12, "percent_of_heat_capacity_that_carries_half_the_heat": 3.0}, "heat_carriers_along_the_best_direction": {"median_speed_km_per_s": 1.4, "median_lifetime_ps": 11, "percent_of_heat_capacity_that_carries_half_the_heat": 2.5}, "heat_carriers_along_the_worst_direction": {"median_speed_km_per_s": 1.3, "median_lifetime_ps": 21, "percent_of_heat_capacity_that_carries_half_the_heat": 0.24}, "frequency_below_which_heat_is_carried_cm-1": {"50%": 53, "90%": 120}, "percent_of_heat_by_frequency_cm-1": {"0 to 25": 22, "25 to 50": 25, "50 to 75": 25, "75 to 100": 12, "100 to 125": 7, "125 to 150": 3, "150 to 175": 0, "175 to 200": 0, "200 to 225": 1, "over 225": 4}, "percent_of_heat_by_branch": {"1": 10, "2": 15, "3": 24, "4": 6, "5": 5, "6": 3, "7 to 36": 37}, "modes_that_carry_the_most_heat": [{"branch": 3, "at": "q = (1/15, 0, 0)", "equivalent_wavevectors": 2, "frequency_cm-1": 24, "speed_km_per_s": 4.0, "lifetime_ps": 94, "percent_of_heat": 3.5}, {"branch": 3, "at": "q = (1/15, 0, 1/7)", "equivalent_wavevectors": 4, "frequency_cm-1": 29, "speed_km_per_s": 3.6, "lifetime_ps": 42, "percent_of_heat": 1.9}, {"branch": 2, "at": "q = (0, 0, 1/7)", "equivalent_wavevectors": 2, "frequency_cm-1": 11, "speed_km_per_s": 2.3, "lifetime_ps": 180, "percent_of_heat": 1.7}, {"branch": 3, "at": "q = (1/15, 1/5, 1/7)", "equivalent_wavevectors": 8, "frequency_cm-1": 31, "speed_km_per_s": 3.5, "lifetime_ps": 22, "percent_of_heat": 1.6}, {"branch": 3, "at": "q = (0, 0, 1/7)", "equivalent_wavevectors": 2, "frequency_cm-1": 20, "speed_km_per_s": 4.1, "lifetime_ps": 51, "percent_of_heat": 1.4}, {"branch": 3, "at": "q = (1/15, 1/5, 0)", "equivalent_wavevectors": 4, "frequency_cm-1": 27, "speed_km_per_s": 3.8, "lifetime_ps": 29, "percent_of_heat": 1.4}, {"branch": 3, "at": "q = (0, 1/5, 0)", "equivalent_wavevectors": 2, "frequency_cm-1": 14, "speed_km_per_s": 3.1, "lifetime_ps": 92, "percent_of_heat": 1.4}, {"branch": 2, "at": "q = (1/15, 0, 0)", "equivalent_wavevectors": 2, "frequency_cm-1": 13, "speed_km_per_s": 2.3, "lifetime_ps": 110, "percent_of_heat": 1.3}], "heat_capacity_weighted_anharmonic_linewidth_percent_of_frequency": 1.3, "cubic_forces_at_classical_thermal_displacements_percent_of_harmonic": 20, "four_phonon_percent_of_heat_carrying_phonons_scattering": 13, "tunnelling_percent_of_conductivity": 3}, "ground_state": {"method": "r²SCAN+rVV10", "program": "our DFT code", "energy_above_hull_meV_per_atom": 0, "magnetic_order_without_4f_moments": "antiferromagnetic"}, "notes_on_the_results": {"notes": ["The forces are those of the antiferromagnetic state that was calculated, at 0 K. Its spins then have less symmetry than the crystal, so the fit averages the force constants over their domains, and misses the harmonic forces by 0.2%. Heat that the spins carry is left out, and so is their scattering of phonons. That scattering would lower the lattice's part, above all where the spins are disordered. In our test at 300 K, MnF₂, MnO and MnTe, and NiO and Fe₂O₃ with a U, came out at 0.7 to 1.4 times their measured conductivities, but Cr₂O₃ at 3.4 times.", "The conductivity would be 18% higher without four-phonon scattering, and 4% lower in the relaxation-time approximation.", "Our own correction for the longest sound waves, which phono3py's mesh samples poorly, gives 9% of the conductivity.", "The grains' walls are taken to scatter every phonon. The conductivity in grains includes 0.08 W/(m K) of tunnelling, which was calculated again with the walls' scattering added to the modes' widths. The values by axis within one grain include tunnelling.", "By the fitted force constants, the lowest optical mode at Γ is 43 cm⁻¹, with 47% of its kinetic energy on Cs, 38% on Tm and 12% on S; and the lowest mode of the waves that double the cell, at the zone-boundary point q = (1, 0, 0) ≡ (0, 1, 0), is 26 cm⁻¹, moving the atoms mostly along c, with 54% of its kinetic energy on Tm, 25% on S (15% on S2) and 17% on Co. Under 40 cm⁻¹ the fit can be off by tens of cm⁻¹, and can hide a weak instability. A mode can be low because its atoms are heavy, so these shares needn't show which atom is held most loosely.", "A separate calculation of its harmonic spectrum, by frozen waves, found no imaginary mode at its own wavevectors."]}, "run_times": {"this_property": ["Drawing of randomly displaced supercells: 2 s on 4 vCPUs (AMD EPYC).", "Our DFT code, r²SCAN+rVV10 single point, 62 runs (spin-polarised): from 31 s (72 atoms, 4 k-points) to 3.0 min (120 atoms, 6 k-points) on 16 vCPUs, summing to 74 min.", "Our DFT code, PBEsol+U single point, 4 runs (24 atoms, spin-polarised): from 17 s (8 k-points, light settings) to 32 s (16 k-points) on 4 vCPUs (AMD EPYC), summing to 1.7 min.", "Our DFT code, PBEsol+U single point (24 atoms, 60 k-points, spin-polarised): 27 s on 16 vCPUs (AMD EPYC).", "Our DFT code, PBEsol+U search for the lowest filling of the orbitals, 2 runs (24 atoms, 4 k-points, spin-polarised, light settings): 16 to 46 s each on 4 vCPUs (AMD EPYC).", "Our DFT code, PBEsol+U relaxation (24 atoms, 16 k-points, spin-polarised, 7 steps): 81 s on 16 vCPUs (AMD EPYC).", "Our DFT code, PBEsol+U single point with band energies, 2 runs (24 atoms, 60 k-points, spin-polarised): 41 s (bands at 22 k-points) and 61 s (bands at 70 k-points) on 16 vCPUs (AMD EPYC).", "Our DFT code, PBEsol+U DFPT permittivity and Born charges with their ground state (24 atoms, 45 k-points, 144-point k-mesh for the field's response in a reduced basis, spin-polarised): 12 min on 16 vCPUs (AMD EPYC).", "phono3py and FourPhonon, phonon Boltzmann transport with three-phonon scattering and randomly sampled four-phonon processes, after a fit of force constants to given forces (12 atoms, 1,050 three-phonon q-points): 6.0 min on 16 vCPUs (AMD EPYC).", "Together these used 26 vCPU-hours."]}}